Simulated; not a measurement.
{"formula": "Sc7Mg2", "space_group": "P-31m", "property": "Bader charges", "method": {"name": "r²SCAN, with Bader's analysis of the density", "program": "our DFT code", "known_error": "In our tests on over 100 crystals, our DFT code's and VASP's mean charges of an element differed by 0.01 e in the median, and by about 0.3 e at most, in perchlorates, where our DFT code's match a calculation with all the electrons."}, "notes": ["A Bader charge is not an oxidation state: in a salt it's usually smaller, and in an alloy it also counts how the atoms share the space.", "Our own script averages the atoms' charges, and gives any maximum of the density on a bond between two like atoms of a non-metal or metalloid to those atoms.", "Electrons between the atoms, as in an electride, count as an atom's unless the density has a maximum there.", "The remaining notes are on the crystal's structure and ground state.", "r²SCAN can give a metal moments that are too large, or that the real one lacks, and can choose the wrong order."], "caution": "Some of these results are doubtful; see the notes after them.", "structure": {"cell": {"a": 5.653, "c": 8.027}, "sites": [["Sc", "1a", 0, 0, 0], ["Sc", "6k", 0.3313, 0, 0.338], ["Mg", "2c", "1/3", "2/3", 0]], "relaxed_in": "r²SCAN", "starting_structure": "a calculated one from the Alexandria database"}, "values": {"mean_charges_e": {"Sc": null, "Mg": -0.6}, "mean_basin_volumes_Å3": {"Sc": 22.3, "Mg": 27.9}, "electrons_outside_the_atoms_per_formula_unit": null}, "ground_state": {"method": "r²SCAN", "program": "our DFT code", "energy_above_hull_meV_per_atom": 66, "magnetic_order": "ferrimagnetic"}, "notes_on_the_results": {"notes": ["The density has maxima away from the nuclei, whose 1.25 electrons per formula unit belong to no atom.", "Some are so faint that a small change of the density could remove them. Sc has +0.35 e with them and about +0.17 without, so its charge is not settled.", "The basins leave out 5% of the cell, where the density is under 0.001 electrons per bohr³ or belongs to no atom."]}, "run_times": {"this_property": ["Our DFT code, r²SCAN single point with Bader charges (9 atoms, 375 k-points, spin-polarised): 45 s on 16 vCPUs (AMD EPYC)."]}}